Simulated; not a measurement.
{"formula": "C4H9Br3FMnN", "space_group": "P2_1", "property": "Bader charges", "method": {"name": "r²SCAN+rVV10, with Bader's analysis of the density", "program": "our DFT code", "known_error": "In our tests on over 100 crystals, our DFT code's and VASP's mean charges of an element differed by 0.01 e in the median, and by about 0.3 e at most, in perchlorates, where our DFT code's match a calculation with all the electrons."}, "notes": ["Sites are numbered by element in the order of the structure's list, and are given only where an element's atoms differ by 0.05 e or more.", "A Bader charge is not an oxidation state: in a salt it's usually smaller, and in an alloy it also counts how the atoms share the space.", "Our own script averages the atoms' charges, and gives any maximum of the density on a bond between two like atoms of a non-metal or metalloid to those atoms.", "The remaining notes are on the crystal's structure and ground state.", "Without a U, the gap in r²SCAN+rVV10 of a compound with moments on an open d shell can be several times too narrow.", "r²SCAN+rVV10 can choose the wrong magnetic order, or give one to a crystal that really has none."], "structure": {"cell": {"a": 7.779, "b": 6.657, "c": 9.37, "beta": 111.02}, "sites": [["N", "2a", 0.1187, -0.0042, 0.2276], ["H", "2a", 0.0028, 0.4204, 0.8261], ["H", "2a", 0.0558, 0.7314, 0.7584], ["H", "2a", 0.1029, 0.2982, 0.1517], ["H", "2a", 0.1456, 0.7772, 0.4019], ["H", "2a", 0.1848, 0.3992, 0.4527], ["H", "2a", 0.1963, 0.9784, 0.16], ["H", "2a", 0.3317, 0.0665, 0.6043], ["H", "2a", 0.3573, 0.869, 0.3922], ["H", "2a", 0.3607, 0.2881, 0.3983], ["Mn", "2a", 0.5007, 0.864, 0.9979], ["C", "2a", 0.0851, 0.2166, 0.2457], ["C", "2a", 0.2188, 0.909, 0.3852], ["C", "2a", 0.2212, 0.0788, 0.493], ["C", "2a", 0.2234, 0.2671, 0.4029], ["Br", "2a", 0.2094, 0.1221, 0.8889], ["Br", "2a", 0.3172, 0.6161, 0.1155], ["Br", "2a", 0.4025, 0.6125, 0.7565], ["F", "2a", 0.0533, 0.0737, 0.5176]], "relaxed_in": "r²SCAN+rVV10", "starting_structure": "a calculated one from the Open Quantum Materials Database"}, "values": {"mean_charges_e": {"N": -1.06, "H": 0.17, "Mn": 1.32, "C": 0.25, "Br": -0.7, "F": -0.68}, "charges_of_unlike_sites_e": {"H1": 0.47, "H2": 0.09, "H3": 0.08, "H4": 0.12, "H5": 0.09, "H6": 0.46, "H7": 0.09, "H8": 0.08, "H9": 0.04, "C1": 0.23, "C2": 0.23, "C3": 0.53, "C4": 0.0}, "mean_basin_volumes_Å3": {"N": 10.8, "H": 5.4, "Mn": 12.1, "C": 8.1, "Br": 35.7, "F": 15.0}}, "ground_state": {"method": "r²SCAN+rVV10", "program": "our DFT code", "energy_above_hull_meV_per_atom": 99, "magnetic_order": "antiferromagnetic"}, "run_times": {"this_property": ["Our DFT code, r²SCAN+rVV10 single point with Bader charges (38 atoms, 100 k-points, spin-polarised): 69 s on 16 vCPUs (AMD EPYC)."]}}